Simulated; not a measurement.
{"formula": "Ca5SiO4(PO4)2", "space_group": "P2_12_12_1", "property": "Bader charges", "method": {"name": "r²SCAN, with Bader's analysis of the density", "program": "our DFT code", "known_error": "In our tests on over 100 crystals, our DFT code's and VASP's mean charges of an element differed by 0.01 e in the median, and by about 0.3 e at most, in perchlorates, where our DFT code's match a calculation with all the electrons."}, "notes": ["A Bader charge is not an oxidation state: in a salt it's usually smaller, and in an alloy it also counts how the atoms share the space.", "Our own script averages the atoms' charges, and gives any maximum of the density on a bond between two like atoms of a non-metal or metalloid to those atoms.", "The remaining notes are on the crystal's structure and ground state.", "The gap in r²SCAN is typically 20 to 30% too narrow, by our tests."], "structure": {"cell": {"a": 6.734, "b": 10.074, "c": 15.39}, "sites": [["Ca", "4a", 0.0766, 0.1615, 0.3579], ["Ca", "4a", 0.0861, 0.1675, 0.6456], ["Ca", "4a", 0.1164, 0.5686, 0.3394], ["Ca", "4a", 0.1191, 0.5604, 0.6551], ["Ca", "4a", 0.2083, 0.1869, 0.9977], ["Si", "4a", 0.1008, 0.868, 0.3229], ["P", "4a", 0.1023, 0.8688, 0.678], ["P", "4a", 0.2197, 0.5784, 0.9966], ["O", "4a", 0.0083, 0.0807, 0.5034], ["O", "4a", 0.024, 0.7723, 0.4022], ["O", "4a", 0.0292, 0.7796, 0.6028], ["O", "4a", 0.0581, 0.4697, 0.7942], ["O", "4a", 0.0667, 0.476, 0.2057], ["O", "4a", 0.1567, 0.7764, 0.7542], ["O", "4a", 0.1583, 0.7695, 0.2423], ["O", "4a", 0.1902, 0.5634, 0.4986], ["O", "4a", 0.2089, 0.3517, 0.5803], ["O", "4a", 0.2088, 0.3549, 0.4121], ["O", "4a", 0.2157, 0.0447, 0.8636], ["O", "4a", 0.2243, 0.047, 0.1425]], "relaxed_in": "r²SCAN", "starting_structure": "a calculated one from the Materials Project"}, "values": {"mean_charges_e": {"Ca": 1.64, "Si": 3.3, "P": 3.86, "O": -1.6}, "mean_basin_volumes_Å3": {"Ca": 12.0, "Si": 2.8, "P": 2.8, "O": 15.9}}, "ground_state": {"method": "r²SCAN", "program": "our DFT code", "energy_above_hull_meV_per_atom": 0, "magnetic_order": "none"}, "run_times": {"this_property": ["Our DFT code, r²SCAN single point with Bader charges (80 atoms, 36 k-points): 90 s on 16 vCPUs (AMD EPYC)."]}}